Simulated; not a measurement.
{"formula": "TiMo2", "space_group": "I4/mmm", "property": "relaxed structure and formation energy", "method": {"name": "r²SCAN", "program": "dft", "known_error": "On alloys and other crystals with few anions or none in our tests, it missed measured formation enthalpies by 0.05 eV per atom and volumes by 1.5% on average. Its competing phases and elements may have used one too. Put on one zero, their energies agreed within 0.13 meV per atom in nine of ten, but about one magnetic run in fifty ended in another state."}, "notes": ["A learned potential took the relaxation's first steps, and DFT finished it. No distortion of lower symmetry was looked for, except any that an order of spins or orbitals brings, so the crystal may be unstable against one.", "The hull is built from a list of measured and predicted phases of these elements, in the same method. Most of those were relaxed by a learned potential and then loosely by DFT, which in a few left the potential's cell as it was.", "In our tests the cohesive energies of 22 transition metals missed by 0.4 eV per atom on average, and a compound carries its elements' errors in proportion.", "The states at the Fermi level are averaged over about 0.1 eV.", "The formation energy is relative to ω-Ti (lower in r²SCAN than its usual form) and bcc Mo."], "structure": {"cell": {"a": 3.136, "c": 9.575}, "sites": [["Ti", "2a", 0, 0, 0], ["Mo", "4e", 0, 0, 0.3264]], "relaxed_in": "r²SCAN", "before_relaxation": {"source": "a calculated one from the Open Quantum Materials Database", "space_group": "I4/mmm", "cell": {"a": 3.142, "c": 9.58}, "sites": [["Ti", "2a", 0, 0, 0], ["Mo", "4e", 0, 0, 0.3274]]}}, "values": {"formation_energy_eV_per_atom": -0.147, "energy_above_hull_meV_per_atom": 0, "cohesive_energy_eV_per_atom": 5.46, "band_gap_eV": 0.0, "states_at_fermi_level_per_eV_per_atom": 0.71, "unenhanced_sommerfeld_coefficient_mJ_per_K2_per_mol_of_atoms": 1.67, "density_g_per_cm3": 8.46, "volume_Å3_per_atom": 15.69, "magnetic_order": "none", "dimensions_of_bonding": 3, "is_polar": false, "nearest_neighbours_Å": {"Mo–Mo": 2.66, "Ti–Mo": 2.77}, "neighbours": {"Ti": "10 Mo (8 at 2.77 and 2 at 3.13 Å) and 4 Ti at 3.14 Å", "Mo": "9 Mo (4 at 2.66, 4 at 3.14 and 1 at 3.32 Å) and 5 Ti (4 at 2.77 and 1 at 3.13 Å)"}, "lowest_mixture_of_other_formulas": [{"formula": "TiMo3", "space_group": "P2_1/m", "share_of_atoms": 0.571, "formation_energy_eV_per_atom": -0.137, "structure_is_by_analogy": true}, {"formula": "Ti4Mo5", "space_group": "C2/m", "share_of_atoms": 0.429, "formation_energy_eV_per_atom": -0.121, "structure_is_by_analogy": true}], "energy_above_that_mixture_meV_per_atom": -17}, "notes_on_the_results": {"notes": ["Another structure of this formula, one from the Materials Project in space group Fmmm, lies 89 meV per atom above the crystal.", "The relaxed crystal is itself among the listed phases, one from OQMD.", "No lower state came from starting with parallel or opposed spins."]}, "run_times": {"relaxation_and_ground_state": ["The learned potential PET-MAD, first guess at the structure, which DFT may not use (3 atoms): 18 s on 4 vCPUs (AMD EPYC).", "r²SCAN single point, 9 runs: from 5 s (3 atoms, 800 k-points, light settings) to 16 s (6 atoms, 400 k-points, spin-polarised, light settings) on 4 vCPUs (AMD EPYC), summing to 79 s.", "r²SCAN relaxation (3 atoms, 800 k-points, 8 steps): 10 s on 4 vCPUs (AMD EPYC).", "r²SCAN relaxation (3 atoms, 4,608 k-points, 7 steps): 10 s on 16 vCPUs (AMD EPYC).", "r²SCAN single point with band energies (3 atoms, 972 k-points, bands at 387 k-points): 10 s on 4 vCPUs (AMD EPYC).", "Together these used 10 vCPU-minutes."]}}